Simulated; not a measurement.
{"what": "The passage of one Ta atom through monolayer 1H-WSe₂ with a vacancy of one W and three of its Se neighbours (cut from the upper face).", "series": ["Metals through monolayer 1H-WSe₂ with a vacancy of one W and three of its Se neighbours (cut from the upper face) (the metal changes)", "Ta through openings in monolayer 1H-WSe₂ (the opening changes)"], "method": "Plane-wave PAW DFT in our DFT code, with a smooth cutoff about 450 eV, Gaussian smearing of 0.01 eV, a dipole correction and a search for lower electronic states at each minimum and top. Structures, and every value that names no other method, are from r²SCAN+rVV10 on Γ alone, at its own lattice constant. The values of HSE06+rVV10, rev-vdW-DF2, RPBE are single points at those structures, and not their own minima or saddles. HSE06's rVV10 has our DFT code's own fitted damping. RPBE has no dispersion. Each value under energies includes the change that r²SCAN+rVV10 gave on a Γ-centred 3×3 k-mesh. The periodic cell is neutral, with one guest, and the sheet free-standing, with no substrate, metal film or field. Energies are static, with no zero-point or thermal terms, and with collinear spin and no spin–orbit coupling.", "search": "The learned potential PET-MAD-S 1.6 proposed the structures: it dropped the atom on up to ten spots of each face (or of one, where they're alike) and put it at 16 random places in the sheet, all within 2.5 Å of the defect's middle. The minima and tops given here were then relaxed in r²SCAN+rVV10, with every atom free and the cell fixed, the tops by a climbing elastic band. The atom was also dropped into the widest channel, and straight over the potential's best landing, in r²SCAN+rVV10 itself. The path is the lowest over all those hops, which may be joined through copies by symmetry. Hops that looked far lower than the highest weren't climbed. No path was tried on which the atom stays behind in place of one of the sheet's, so a lower route may exist. The landings and the path were chosen on the coarser k-mesh. In choosing the deepest minimum, one more within 0.15 eV of the lowest was also compared on the finer one.", "lab_check": "The barriers are unchecked, as we found no measured one for a metal's passage through a known opening. Against related measurements, mostly on supported sheets or bulk crystals, r²SCAN+rVV10 missed two of our marks. Taking a top under the free atom's energy plus 0.3 eV as passable, it gave 4 of 5 reported outcomes (3 of them inferred with DFT's help), but not the only one that was blocked, Au at bilayer silica. For K on graphene it gave a binding 46% (0.46 eV) stronger, and a height just over 7% lower, than those on graphite, against marks of 25% and 7%. It met our marks on 6 bond lengths in graphene's holes (1.2% off on average; 4 are EXAFS fits of N-doped carbon powders) and on adatoms' sites and magnetism (5 of 6 right, but not Co's site).", "known_errors": "The search can miss a lower path or minimum. A second one, with other random starts and twice the effort, moved 5 of 58 random cases' barriers by over 0.1 eV: one down by 0.4 eV (53%), and four up by 8 to 14%. Another learned potential led DFT to a barrier over 0.1 eV lower in 2 of 27 (by 4 to 5%), and to such a deeper minimum in 1 of 28 (by 7% of its binding). Cells about twice as large moved 10 barriers by 0.05 eV on average (1.5% of their mean, but 45% of the smallest), and their binding energies by up to 7%, though the cases that depend most on the k-mesh weren't among them. In 4 cases VASP, on the same structures, differed by up to 0.02 eV in the barrier (at most 8%) and up to 0.13 eV in the binding energy (29% of that one).", "definitions": "A minimum counts if the guest has pulled none of the sheet's atoms from its place and lies within 3.3 Å of the defect's axis, or else only where no other was found. A landing is the lowest such one that an atom dropped from that side relaxed into, which can lie within the sheet, or at which the proposed paths stopped at over 2.2 Å from the middle on that side, if the way from there has the same top. A barrier is the path's top over that landing, so it leaves out the energy to get away again afterwards. The binding energy is the free atom's and the empty sheet's, less that of the deepest minimum that counts, which needn't lie on the path. A height is over the sheet's middle plane, as that lies about the atom. The solid metal is bcc Ta.", "empty_sheet": {"cell": "W26Se51", "unstrained_lattice_constant_A": 3.299, "faces_are_alike": false, "widest_straight_channel_radius_to_the_nuclei_A": 1.76, "cell_moment_muB": {"r²SCAN+rVV10": 0.0, "HSE06+rVV10": 0.0, "rev-vdW-DF2": 0.0, "RPBE": 0.0}, "highest_filled_and_lowest_empty_level_from_the_upper_vacuum_eV": {"r²SCAN+rVV10": [-5.17, -4.31], "HSE06+rVV10": [-5.39, -4.2]}, "about": "This is the lowest form that was found from starts near the plain cut. One whose atoms have hopped to other sites could be lower.", "largest_move_as_the_opening_relaxed_A": 2.64, "rebuilt": "Its lowest form that was found, which is used here, has moved one Se from a height of -1.7 to 0.9 Å."}, "free_atom_moment_muB": {"r²SCAN+rVV10": 3.0, "HSE06+rVV10": 3.0, "rev-vdW-DF2": 3.0, "RPBE": 3.0}, "outcome": "A negative barrier means that those single points put the top's structure under the landing's, so that they show no barrier at that structure. In r²SCAN+rVV10 the opening holds the atom 7.5 eV more tightly than the perfect sheet does, so getting away costs more than passing.", "energies": {"barrier_from_above_eV": {"r²SCAN+rVV10": 0.06, "HSE06+rVV10": 0.12, "rev-vdW-DF2": 0.01, "RPBE": -0.04}, "barrier_from_below_eV": {"r²SCAN+rVV10": 0.56, "HSE06+rVV10": 0.53, "rev-vdW-DF2": 0.65, "RPBE": 0.74}, "binding_energy_eV": {"r²SCAN+rVV10": 9.51, "HSE06+rVV10": 9.62, "rev-vdW-DF2": 9.48, "RPBE": 8.82}, "top_over_the_free_atom_eV": {"r²SCAN+rVV10": -8.95, "HSE06+rVV10": -9.09, "rev-vdW-DF2": -8.83, "RPBE": -8.08}, "deepest_minimum_over_the_solid_metal_eV": {"r²SCAN+rVV10": -1.21}, "top_over_the_solid_metal_eV": {"r²SCAN+rVV10": -0.65}, "deepest_minimum_over_an_adatom_on_the_perfect_sheet_eV": {"r²SCAN+rVV10": -7.53, "HSE06+rVV10": -7.77, "rev-vdW-DF2": -7.66, "RPBE": -7.63}, "top_over_an_adatom_on_the_perfect_sheet_eV": {"r²SCAN+rVV10": -6.96, "HSE06+rVV10": -7.24, "rev-vdW-DF2": -7.01, "RPBE": -6.89}}, "agreement": {"barrier_from_above": "The 4 functionals span 0.16 eV, and differ in sign.", "binding_energy": "The 4 functionals span 0.80 eV (8% of r²SCAN+rVV10's value), and agree on the sign.", "top_over_the_free_atom": "The 4 functionals span 1.01 eV (11% of r²SCAN+rVV10's value), and agree on the sign."}, "landing_from_above": {"height_A": 0.27, "nearest_neighbours_A": {"Se": [2.56, 2.56, 2.59, 2.69], "W": [2.69, 2.69, 3.35, 3.36]}, "guest_hirshfeld_moment_muB": 0.09, "guest_bader_charge_e": 1.23, "largest_move_of_a_sheet_atom_A": 0.46, "cell_moment_muB": {"r²SCAN+rVV10": 1.0, "HSE06+rVV10": 1.0, "rev-vdW-DF2": 1.0, "RPBE": 1.0}, "highest_filled_and_lowest_empty_level_from_the_upper_vacuum_eV": {"r²SCAN+rVV10": [-5.07, -4.76], "HSE06+rVV10": [-5.32, -4.7]}}, "landing_from_below": {"height_A": -0.19, "nearest_neighbours_A": {"Se": [2.52, 2.52, 2.54], "W": [3.07, 3.07, 3.17, 3.17, 3.17, 3.18]}, "guest_hirshfeld_moment_muB": 0.03, "guest_bader_charge_e": 1.28, "largest_move_of_a_sheet_atom_A": 0.84, "cell_moment_muB": {"r²SCAN+rVV10": 1.0, "HSE06+rVV10": 1.0, "rev-vdW-DF2": 1.0, "RPBE": 1.0}, "about_the_moments": "On the finer k-mesh r²SCAN+rVV10 gives the cell 0.74 μB, so these moments, and the splitting of any levels, come partly from the coarser one.", "highest_filled_and_lowest_empty_level_from_the_upper_vacuum_eV": {"r²SCAN+rVV10": [-5.42, -5.31], "HSE06+rVV10": [-5.65, -5.4]}}, "top_of_the_path": {"height_A": 0.24, "nearest_neighbours_A": {"Se": [2.54, 2.57, 2.6, 2.76], "W": [2.73, 2.76, 3.23, 3.37]}, "guest_hirshfeld_moment_muB": 0.08, "guest_bader_charge_e": 1.25, "largest_move_of_a_sheet_atom_A": 0.53, "cell_moment_muB": {"r²SCAN+rVV10": 1.0, "HSE06+rVV10": 1.0, "rev-vdW-DF2": 1.0, "RPBE": 1.0}, "highest_filled_and_lowest_empty_level_from_the_upper_vacuum_eV": {"r²SCAN+rVV10": [-5.04, -4.8], "HSE06+rVV10": [-5.29, -4.71]}, "energy_of_bending_the_sheet_alone_eV": 1.13}, "path": {"about": "From above to below, in r²SCAN+rVV10, without the finer mesh. Energies count from the landing from above, and the images' include the smearing's entropy.", "steps": [{"minimum_eV": 0.0, "height_A": 0.27, "nearest_neighbours_A": {"Se": [2.56, 2.56, 2.59, 2.69], "W": [2.69, 2.69, 3.35, 3.36]}}, {"hop": "climbed", "top_eV": 0.08, "images_height_A": [0.27, 0.24, 0.11, -0.09, -0.19], "images_eV": [0.0, 0.08, -0.08, -0.38, -0.52], "images_cell_moment_muB": [1.0, 1.0, 1.0, 1.0, 1.0]}, {"minimum_eV": -0.52, "height_A": -0.19, "nearest_neighbours_A": {"Se": [2.52, 2.52, 2.54], "W": [3.07, 3.07, 3.17, 3.17, 3.17, 3.18]}}], "crosses_this_far_from_the_axis_A": 0.3}, "structures": {"about": "Cartesian positions in Å, from r²SCAN+rVV10, of the guest and of 24 of the sheet's atoms about its way.", "cell": [[14.846, 8.572, 0.0], [-14.846, 8.572, 0.0], [0.0, 0.0, 17.0]], "empty": ["W 3.30 0.01 -0.01", "W -4.88 2.82 -0.05", "Se -3.05 1.76 1.53", "Se -3.29 1.90 -1.81", "Se 1.18 -0.68 0.91", "W -1.62 2.91 -0.21", "Se 0.07 1.68 -1.38", "Se -1.61 4.69 1.58", "Se -1.66 4.81 -1.79", "W 1.68 2.93 -0.11", "Se 3.20 1.92 1.63", "Se 3.30 1.84 -1.72", "Se 1.62 4.75 1.62", "Se 1.69 4.78 -1.76", "W -1.69 -2.92 -0.11", "Se -0.06 -3.73 1.63", "Se 0.05 -3.77 -1.72", "W 1.64 -2.86 -0.01", "Se -3.30 -3.78 1.62", "Se -3.30 -3.86 -1.76", "Se -4.87 -0.95 1.58", "Se -5.00 -0.96 -1.79", "W -3.34 -0.05 -0.21", "Se -1.42 -0.90 -1.38"], "landing_from_above": ["Ta -0.76 0.44 0.18", "W 3.32 -0.02 0.06", "W -4.83 2.79 -0.04", "Se -2.78 1.60 1.52", "Se -3.28 1.89 -1.78", "Se 1.29 -0.75 1.22", "W -1.53 2.99 -0.23", "Se 0.04 1.83 -1.81", "Se -1.60 4.72 1.57", "Se -1.65 4.87 -1.87", "W 1.55 2.85 -0.11", "Se 3.15 1.94 1.63", "Se 3.24 1.80 -1.68", "Se 1.57 4.71 1.59", "Se 1.67 4.75 -1.75", "W -1.69 -2.77 -0.12", "Se -0.10 -3.70 1.63", "Se 0.06 -3.71 -1.68", "W 1.68 -2.86 0.06", "Se -3.30 -3.71 1.59", "Se -3.28 -3.82 -1.75", "Se -4.89 -0.98 1.57", "Se -5.05 -1.00 -1.87", "W -3.35 -0.17 -0.23", "Se -1.57 -0.95 -1.81"], "landing_from_below": ["Ta -0.06 0.03 -0.21", "W 3.10 -0.04 0.04", "W -4.87 2.81 -0.03", "Se -2.99 1.72 1.53", "Se -3.25 1.88 -1.78", "Se 1.36 -0.79 1.73", "W -1.49 2.75 -0.20", "Se 0.08 1.82 -1.97", "Se -1.58 4.61 1.54", "Se -1.65 4.73 -1.77", "W 1.52 2.79 -0.13", "Se 3.16 1.91 1.60", "Se 3.25 1.82 -1.68", "Se 1.59 4.66 1.57", "Se 1.67 4.72 -1.75", "W -1.65 -2.71 -0.13", "Se -0.08 -3.69 1.60", "Se 0.05 -3.72 -1.68", "W 1.59 -2.67 0.04", "Se -3.24 -3.71 1.57", "Se -3.25 -3.81 -1.75", "Se -4.78 -0.94 1.54", "Se -4.92 -0.94 -1.77", "W -3.12 -0.09 -0.20", "Se -1.54 -0.98 -1.97"], "top_of_the_path": ["Ta -0.69 0.31 0.16", "W 3.28 -0.01 0.07", "W -4.83 2.78 -0.04", "Se -2.74 1.56 1.52", "Se -3.27 1.91 -1.81", "Se 1.32 -0.74 1.42", "W -1.50 2.92 -0.23", "Se 0.04 1.75 -1.81", "Se -1.59 4.68 1.56", "Se -1.64 4.83 -1.84", "W 1.55 2.82 -0.10", "Se 3.19 1.94 1.64", "Se 3.25 1.81 -1.67", "Se 1.58 4.70 1.58", "Se 1.66 4.72 -1.74", "W -1.70 -2.74 -0.12", "Se -0.10 -3.68 1.63", "Se 0.07 -3.68 -1.66", "W 1.68 -2.79 0.09", "Se -3.30 -3.71 1.56", "Se -3.28 -3.83 -1.76", "Se -4.87 -0.96 1.53", "Se -5.05 -1.00 -1.88", "W -3.34 -0.14 -0.28", "Se -1.61 -0.96 -1.86"]}, "run_times": ["relaxation with r²SCAN+rVV10 in our DFT code (3 atoms): 8 s on 8 vCPUs (AMD EPYC).", "starting structures, relaxed by the learned potential PET-MAD-S 1.6 (77 atoms): 71 s on 4 vCPUs (AMD EPYC).", "r²SCAN+rVV10 relaxations in our DFT code, with searches for lower electronic states, 33 runs (77 to 78 atoms): 154 to 3,002 s each on 16 vCPUs (AMD EPYC, AMD EPYC 9755, Intel Xeon).", "a search for resting places and paths, by the learned potential PET-MAD-S 1.6 (78 atoms): 234 s on 8 vCPUs (AMD EPYC).", "r²SCAN+rVV10 climbing elastic band in our DFT code, with a search for lower electronic states at its top (78 atoms): 3,983 s on 16 vCPUs (Intel Xeon).", "single points in our DFT code, with searches for lower electronic states, by r²SCAN+rVV10, rev-vdW-DF2, RPBE, 6 runs (1 to 78 atoms): 84 to 3,743 s each on 16 vCPUs (AMD EPYC, AMD EPYC 9755, Intel Xeon).", "HSE06+rVV10 single point in our DFT code, started from r²SCAN+rVV10's, with searches for lower electronic states, 3 runs (78 atoms): 46 to 83 s each on one H100.", "single points in our DFT code, with searches for lower electronic states, by r²SCAN+rVV10 (77 atoms): 720 s on 16 vCPUs (Intel Xeon).", "HSE06+rVV10 single point in our DFT code, started from r²SCAN+rVV10's, with searches for lower electronic states, 2 runs (1 to 77 atoms): 16 to 62 s each on one H200.", "r²SCAN+rVV10 relaxation of the solid metal in our DFT code (1 atoms): 20 s on 8 vCPUs (AMD EPYC)."]}